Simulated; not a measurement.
{"formula": "Pd6AgSn", "space_group": "P4/mmm", "property": "optical response and colour of a metal", "method": {"name": "r²SCAN", "program": "dft", "known_error": "In our tests on 21 metals, its reflectance near 633 nm missed the measured one by 4 percentage points in the median, but by 19 to 28 in copper, TiN and AuAl₂, and in an earlier test by 38 in VN."}, "notes": ["The spectrum is that of independent particles, without local fields or spin–orbit coupling. The free electrons' damping isn't calculated, but taken as 0.1 eV. The transitions between bands are smeared by 0.1 eV, and their lifetimes, which would smooth peaks and dips, are left out.", "A reflectance is a flat surface's at normal incidence, and the colour is that of its mirror reflection in daylight. They and ε are means over polarisations. The film is free-standing and has that mean ε, and the sunlight is AM1.5G. The sphere is far smaller than the wavelength, and a value for a range is a mean over photon energy.", "The lowest plasmon is taken as the first energy at which ε₁ rises through zero with an ε₂ under 2, or under 5 if that zero is sharp."], "structure": {"cell": {"a": 4.063, "c": 7.628}, "sites": [["Pd", "1a", 0, 0, 0], ["Pd", "1b", 0, 0, 0.5], ["Pd", "4i", 0, 0.5, 0.2525], ["Ag", "1c", 0.5, 0.5, 0], ["Sn", "1d", 0.5, 0.5, 0.5]], "relaxed_in": "r²SCAN", "starting_structure": "a calculated one from the Alexandria database"}, "values": {"unscreened_plasma_energy_of_free_electrons_eV": 5.15, "least_unscreened_plasma_energy_over_polarisations_eV": 4.97, "polarisation_of_plasmon_and_onset": "none, as they are those of the mean ε", "lowest_plasmon_eV": null, "interband_onset_eV": null, "reflectance_percent": {"450 nm": 56, "550 nm": 60, "633 nm": 62, "650 nm": 63}, "permittivity_at_633_nm": {"ε1": -7.8, "ε2": 19}, "interband_ε2": {"0.5 eV": 88, "0.75 eV": 48, "1 eV": 27, "1.25 eV": 22, "1.5 eV": 20, "2 eV": 18, "3 eV": 10, "5 eV": 5.9}, "plasmonic_quality_−ε1/ε2_at_633_nm": 0.41, "colour_CIELAB": {"L*": 82, "a*": 0, "b*": 4, "C*": 4}, "sunlight_absorbed_by_an_opaque_piece_percent": 34, "daylight_through_a_10_nm_film_percent": 26, "width_of_hyperbolic_range_eV": 0.0, "absorption_of_a_small_sphere_in_water_um2_per_um3": {"400 to 700 nm": 19, "700 to 1350 nm": 5.2}, "mean_interband_ε2_from_800_to_2500_nm": 37}, "ground_state": {"method": "r²SCAN", "program": "dft", "energy_above_hull_meV_per_atom": 30, "magnetic_order": "none"}, "notes_on_the_results": {"notes": ["The free electrons' plasma energy is 5.15 eV (5.0 across c and 5.5 along c). The mean ε₁ first rises through zero at 7.09 eV, but with an ε₂ of 3.0 that is too damped to count as a plasmon. With such a loss a zero counts only if its width is under a fifth of its energy, and this one's width is 6.45 eV. The mean ε has no plasmon up to 24 eV.", "The mean ε₂ of the transitions between bands is already over 1 at 0.3 eV, the lowest energy that is looked at, so no onset is given.", "At 633 nm, depending on the polarisation, it reflects 61% across c and 65% along c, a contrast of 4 points.", "The absorption of a small sphere of it in water has no strong, clear peak between 0.5 and 5 eV, but rises to 79 μm² per μm³ by 5 eV. The sphere's plasmon needs ε₁ near −3.5 and a small ε₂."]}, "run_times": {"this_property": ["r²SCAN single point with independent-particle optics (8 atoms, 486 k-points, 141 bands, k·p interpolation between the k-points): 2.0 min on 4 vCPUs (Intel Xeon)."]}}